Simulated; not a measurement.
{"formula": "Y3InGa3", "space_group": "C2/m", "property": "Bader charges", "method": {"name": "r²SCAN, with Bader's analysis of the density", "program": "our DFT code", "known_error": "In our tests on over 100 crystals, our DFT code's and VASP's mean charges of an element differed by 0.01 e in the median, and by about 0.3 e at most, in perchlorates, where our DFT code's match a calculation with all the electrons."}, "notes": ["Sites are numbered by element in the order of the structure's list, and are given only where an element's atoms differ by 0.05 e or more.", "A Bader charge is not an oxidation state: in a salt it's usually smaller, and in an alloy it also counts how the atoms share the space.", "Our own script averages the atoms' charges, and gives any maximum of the density on a bond between two like atoms of a non-metal or metalloid to those atoms.", "Electrons between the atoms, as in an electride, count as an atom's unless the density has a maximum there."], "caution": "The crystal's structure or ground state is in some doubt; see the notes after the results.", "values": {"mean_charges_e": {"Y": 1.52, "In": -0.61, "Ga": -1.32}, "charges_of_unlike_sites_e": {"Y1": 1.5, "Y2": 1.56, "Y3": 1.51, "Ga1": -0.86, "Ga2": -1.58, "Ga3": -1.51}, "mean_basin_volumes_Å3": {"Y": 18.2, "In": 26.5, "Ga": 27.5}}, "structure": {"cell": {"a": 11.105, "b": 4.388, "c": 14.266, "beta": 109.84}, "sites": [["Y", "4i", 0.0136, 0, 0.3702], ["Y", "4i", 0.1071, 0, 0.9253], ["Y", "4i", 0.2359, 0, 0.2193], ["In", "4i", 0.2671, 0, 0.6057], ["Ga", "4i", 0.3812, 0, 0.4515], ["Ga", "4i", 0.3931, 0, 0.9263], ["Ga", "4i", 0.4804, 0, 0.7786]], "relaxed_in": "r²SCAN", "starting_structure": "a calculated one from the Alexandria database"}, "ground_state": {"method": "r²SCAN", "program": "our DFT code", "energy_above_hull_meV_per_atom": 53, "magnetic_order": "ferromagnetic", "kind_of_order_is_decided_in_this_method": false}, "notes_on_the_results": {"notes": ["The remaining notes are on the crystal's structure and ground state.", "The magnetic order is undecided, since the lowest states are too close to rank with confidence. DFT often gives a metal weak moments that the real one lacks, so this one's may not be real."]}, "run_times": {"this_property": ["Our DFT code, r²SCAN single point with Bader charges, 2 runs (14 atoms, 384 k-points, spin-polarised): 84 s to 4.9 min each on 16 vCPUs (AMD EPYC)."]}}